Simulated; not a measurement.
{"formula": "LuAu", "space_group": "Pm-3m", "property": "relaxed structure and formation energy", "method": {"name": "r²SCAN", "program": "our DFT code", "known_error": "On alloys and other crystals with few anions or none in our tests, it missed measured formation enthalpies by 0.05 eV per atom and volumes by 1.5% on average. Its competing phases and elements may have used one too. Put on one zero, their energies agreed within 0.13 meV per atom in nine of ten, but about one magnetic run in fifty ended in another state."}, "notes": ["A learned potential took the relaxation's first steps, and DFT finished it. No distortion of lower symmetry was looked for, except any that an order of spins or orbitals brings, so the crystal may be unstable against one.", "The values with spin–orbit coupling rest on a further run, with no atom moved. All the others leave it out. In our tests on six compounds, our DFT code and VASP differed by 0.01 eV per atom on average in the coupling's effect on the formation energy.", "The hull is built from a list of measured and predicted phases of these elements, in the same method. Most of those were relaxed by a learned potential and then loosely by DFT, which in a few left the potential's cell as it was.", "In our tests the cohesive energies of 22 transition metals missed by 0.4 eV per atom on average, and a compound carries its elements' errors in proportion.", "The states at the Fermi level are averaged over about 0.1 eV.", "The formation energy is relative to hcp Lu (ferromagnetic in r²SCAN, unlike the real metal; the moments lower it by about 25 meV per atom) and fcc Au.", "A real form can lie above another if it is made at high pressure or temperature. DFT can also misrank two forms, as r²SCAN puts rutile above anatase, and hcp Co above bcc."], "structure": {"cell": {"a": 3.504}, "sites": [["Lu", "1a", 0, 0, 0], ["Au", "1b", 0.5, 0.5, 0.5]], "relaxed_in": "r²SCAN", "before_relaxation": {"source": "a measured one from the Crystallography Open Database", "space_group": "Pm-3m", "cell": {"a": 3.495}, "sites": [["Lu", "1a", 0, 0, 0], ["Au", "1b", 0.5, 0.5, 0.5]]}}, "values": {"formation_energy_eV_per_atom": -0.917, "energy_above_hull_meV_per_atom": 17, "cohesive_energy_eV_per_atom": 4.79, "band_gap_eV": 0.0, "states_at_fermi_level_per_eV_per_atom": 0.45, "unenhanced_sommerfeld_coefficient_mJ_per_K2_per_mol_of_atoms": 1.06, "density_g_per_cm3": 14.36, "volume_Å3_per_atom": 21.5, "magnetic_order": "none", "formation_energy_with_spin_orbit_eV_per_atom": -0.943, "band_gap_with_spin_orbit_eV": 0.0, "states_at_fermi_level_with_spin_orbit_per_eV_per_atom": 0.46, "dimensions_of_bonding": 3, "is_polar": false, "nearest_neighbours_Å": {"Lu–Au": 3.03}, "neighbours": {"Lu": "8 Au at 3.03 Å and 6 Lu at 3.50 Å", "Au": "8 Lu at 3.03 Å and 6 Au at 3.50 Å"}, "lowest_mixture_of_other_formulas": [{"formula": "Lu3Au4", "space_group": "R-3", "share_of_atoms": 0.7, "formation_energy_eV_per_atom": -0.902, "structure_is_by_analogy": true}, {"formula": "Lu2Au", "space_group": "Pnma", "share_of_atoms": 0.3, "formation_energy_eV_per_atom": -0.712, "structure_is_from": "the Materials Project"}], "energy_above_that_mixture_meV_per_atom": -72}, "measured": ["Measured at an unlisted temperature: a = 3.495 Å (McMasters et al., Journal of the Less Common Metals, 1971; COD 1510226). The relaxed volume is 0.8% larger.", "The measured melting point is 2053 K, by thermal analysis (assessed by the Alloy Phase Diagram Program).", "Measured: band gap 0 eV (CsCl type, a metal, no gap).", "Measured: volume 21.35 Å³/atom (diffraction)."], "notes_on_the_results": {"notes": ["The crystal lies 17 meV per atom above another structure of this formula, one built by analogy with a form of TmAu, in space group Cmcm. That structure has a formation energy of −0.934 eV per atom and 22.3 Å³ per atom, and is listed with 4 atoms in its primitive cell. On its own mesh of k-points, that structure's gap is zero in r²SCAN.", "The relaxed crystal is itself among the listed phases, one from the Materials Project, and the Materials Project or the COD lists a sample in its space group.", "No lower state came from starting with parallel spins."]}, "run_times": {"relaxation_and_ground_state": ["Our DFT code, r²SCAN single point, 4 runs (2 atoms): from 4 s to 7 s (both of those: 1,372 k-points, spin-polarised, light settings) on 4 vCPUs (Intel Xeon), summing to 23 s.", "Our DFT code, r²SCAN relaxation, 2 runs (2 atoms, 4 steps): 5 s (2,000 k-points) and 30 s (5,324 k-points) on 4 vCPUs (AMD EPYC).", "Our DFT code, r²SCAN single point with band energies (2 atoms, 11×11×11 k-mesh, bands at 176 k-points): 3 s on 4 vCPUs (AMD EPYC 9R45).", "Our DFT code, r²SCAN single point with density of states (2 atoms, 3,456 k-points): 11 s on 4 vCPUs (Intel Xeon Platinum 8259CL).", "Our DFT code, r²SCAN+SOC single point with density of states (2 atoms, 3,456 k-points): 15 s on 4 vCPUs (Intel Xeon Platinum 8488C).", "Together these used 5.8 vCPU-minutes."]}}